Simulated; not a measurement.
{"formula": "KTaO3", "space_group": "Pm-3m", "property": "an insulator's band gap by Slater's half-occupation idea, a semilocal stand-in for GW", "method": {"name": "the DFT-1/2 method, starting from the crystal as relaxed in r²SCAN", "program": "VASP 6.6.1; Quantum ESPRESSO 7.5 for the free atoms' tabulated potentials", "run_in": "PBEsol-1/2", "in_general": "Ferreira, Marques and Teles's method (2008) adds to PBEsol the change in an atom's potential on losing half an electron, cut off to give the widest gap. It is self-consistent, without spin–orbit coupling. Against Tran and Blaha's measured gaps (2017), ours average 0.3 eV too wide for 32 semiconductors (at worst 1.0), and too narrow for five wide-gap oxides (0.5), seven wide-gap halides (1.0), and copper(I) oxide and halides (0.9). Quantum ESPRESSO's atomic code gives that change in the potential, and VASP the levels. Our own scripts trim the change, add it to the PAW data, choose the shells and radii, and find the band edges.", "caveats": ["Its base functional and its rule for d shells were kept here partly because the alternatives overshot measured gaps further, and this crystal may have been among those compared."]}, "values": {"band_gap_in_PBEsol-1/2_in_eV": 4.19, "excess_of_the_least_direct_gap_over_the_band_gap_in_PBEsol-1/2_in_eV": 0.65}, "structure": {"cell": {"a": 3.99}, "sites": [["K", "1a", 0, 0, 0], ["Ta", "1b", 0.5, 0.5, 0.5], ["O", "3c", 0, 0.5, 0.5]], "relaxed_in": "r²SCAN", "starting_structure": "a measured one from the Crystallography Open Database"}, "notes_on_the_results": {"notes": ["Band gap in PBEsol-1/2, by VASP, on the structure that r²SCAN gave: 4.19 eV, indirect, from R to Γ. The least direct gap is 4.84 eV, at Γ.", "In plain PBEsol, the valence top's projection on the atoms' orbitals is 100% O p. Half an electron was taken from O 2p.", "The radius was scanned on a coarser k-mesh, where plain PBEsol gives a gap of 2.11 eV. With O 2p's potential cut off at 1.24, 1.45 and 1.70 Å, the gap is 4.05, 4.18 and 3.73 eV, so 1.39 Å was taken, at the peak of a curve through those.", "With the correction, the projection is 100% O p at the valence top, and 94% Ta d at the conduction bottom.", "Band gap in r²SCAN itself, by our DFT code in the ground state: 2.62 eV, indirect, from R to Γ."]}, "run_times": {"this_calculation": ["VASP, PBEsol-1/2 ground state and band-edge search, with the coarser runs that choose the correction (5 atoms, 128 k-points): 45 s on 16 vCPUs (AMD EPYC)."]}}